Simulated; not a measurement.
{"property": "formation energy and charge levels of a defect in a 2D semiconductor or insulator", "host": "monolayer phosphorene (black phosphorus)", "formula": "P", "defect": "an adatom of Mo", "symbol": "Mo_ad", "series": ["Adatoms on monolayer phosphorene, with what is put in changing", "Monolayers with Mo as an adatom, with the host changing"], "method": "Plane-wave PAW DFT in our DFT code, on a free-standing monolayer that repeats only in its plane, with no symmetry and no vibrations. r²SCAN+rVV10 made 139 rough relaxations in a cell of 48 sites at one k-point, from different sites, remade bonds, random moves and net spins, and from the lowest neutral shapes among 120 relaxations in the learned potential PET-MAD and in another. r²SCAN+rVV10 relaxed the lowest few at each charge in the main cell of 144 sites at Γ, and HSE06, which has no dispersion here, relaxed the lowest few of those, and each charge's shape at the next. r²SCAN+rVV10 also tried HSE06's lowest. rev-vdW-DF2 relaxed only r²SCAN+rVV10's lowest, or failing that HSE06's. Each of these three functionals has its own lattice, which is held. Forces were brought under 0.025 eV/Å. The charges from −2 to +2 were tried. The screened hybrid is a single point on HSE06's structure. It is r²SCAN with a share of exact exchange that follows the sheet's calculated screening, from 7% at short range to 100% at long range. Spin–orbit coupling is only in the values that name it, which are single points with any moment along the normal. Each listed charge's lowest state in the main cell was tested by our DFT code's search for lower electronic states. A charged cell is corrected to a lone defect by our own form of the dielectric-slab correction (after Komsa and others, Phys. Rev. X 4, 031044), with r²SCAN+rVV10's static polarisabilities and the far atoms' potentials.", "lab_check_and_known_error": "This kind missed its lab check for levels, sites and ionisation energies, and passed it for the type of doping. The levels were measured by tunnelling in Mo and W dichalcogenides on substrates, while these sheets are free, and are themselves uncertain by 0.1 to 0.35 eV. With spin–orbit shifts added, HSE06's one-electron levels missed 21 measured depths by 0.30 eV on average (14% of the gap, against a mark of 10%), mostly by being shallower, and ordered 87% of clearly different pairs rightly. Its charge transition levels missed 12 by 0.29 eV (15%), the screened hybrid's by 0.27 (14%), and both ordered only 55% rightly. HSE06 had the measured type of doping in 24 of 26 cases, and the site, shape or spin in 10 of 14, some of them measured on thicker crystals, and two hosts' ionisation energies missed by 3% on average. Before doubtful measurements were set aside those were 25 of 29, 10 of 15 and, for three hosts, 6%. No formation energy was checked against a measurement. In r²SCAN+rVV10, and mostly in Mo and W dichalcogenides, a cell about twice as large moved formation energies and levels by 0.02 eV on average (under 1% of the mean energy or gap), though a shallow carrier's can move by 0.2. In that functional VASP repeated 49 formation energies to 0.02 eV on average (0.7% of their mean size), and 99 levels to under 0.01 eV (0.3% of the gap). In 59 cases from across this kind, a search with three times the starts found an HSE06 state that was over 0.1 eV lower (4% of a typical gap) at 10 of 195 charges, by up to 0.85 eV, though at none in a Mo or W dichalcogenide.", "definitions": "A defect counts as named while its guests stay near their sites and no other atom leaves its own by most of a bond. Other defects of the same atoms, such as swaps, weren't searched in full. Charge transition levels are thermodynamic, between the lowest shapes and spins found at each charge, and include the weakly screened energy of charging a sheet in vacuum. Of the band gaps, only the screened hybrid's and G₀W₀'s have that energy too, so a level just beyond another method's edge (a negative depth) can be inside a free sheet's gap. The screened hybrid's depths can be a few tenths of an eV too large, as its gap is mostly wider than G₀W₀'s and lacks spin–orbit coupling. A substrate or a dielectric would narrow the gap, and make donors and acceptors shallower. A carrier spreads over the cell if its mean weight on the outer half of the atoms is over 60% of that on all. A charge that is only such a carrier isn't counted, and a method that doesn't hold a charge has no value for its levels. A defect that is positive at mid-gap acts as a donor, and one that is negative as an acceptor, while a neutral one may still be a deep trap. There two charges are given where a level lies within 0.1 eV, and a neutral defect's spread carrier counts as given up. The screening length is 2π times the in-plane polarisability. One-electron levels are Kohn–Sham eigenvalues above that method's valence band, aligned by the far atoms with no charge correction. They're among the ten bands on either side of the last filled one, less those that spread over the cell. Without spin or spin–orbit coupling each holds two electrons. HSE06's solid reservoirs have r²SCAN+rVV10's cells, which are scaled to its own minimum unless they hold layers, chains or molecules. In a limit that is rich in one of the host's elements, the monolayer sets the other's, and no further compound is considered. A method in which the monolayer is unstable against its elements has no such limits. Heights count from the bent sheet, and nearest atoms are in Å from the defect's middle, with z along the normal. Moments are Hirshfeld's. A small v is a vacancy.", "notes": ["In HSE06 and r²SCAN+rVV10 neutral Mo_ad is metastable, since the same atoms are lower as another defect, which is described at the end. No barrier between them was calculated, and no other neutral value is of that form.", "Mo_ad(0) is counted, in r²SCAN+rVV10 and the runs that start from it, with another shape. There: One P lies 1.25 Å outwards and 0.71 Å sideways from a site of P, with 1 P at 2.20 Å and 1 Mo at 2.22 Å. From it, that site's other neighbours are 2 P at 3.31 and 3.48 Å. One Mo lies 0.21 Å outwards and 1.31 Å sideways from a site of P, with 6 P at 2.22, 2.40, 2.43, 2.50 (×2) and 2.93 Å. The sheet bends by 0.3 Å across the cell.", "Mo_ad(-1) is counted, in r²SCAN+rVV10 and the runs that start from it, with another shape. There: One P lies 1.27 Å outwards and 0.68 Å sideways from a site of P, with 1 P at 2.21 Å and 1 Mo at 2.22 Å. From it, that site's other neighbours are 2 P at 3.26 and 3.38 Å. One Mo lies 0.28 Å outwards and 1.36 Å sideways from a site of P, with 6 P at 2.22, 2.38, 2.40, 2.42, 2.48 and 2.87 Å. The sheet bends by 0.3 Å across the cell.", "In HSE06 the level to the charge +2 lies well inside the valence band, and isn't listed.", "In HSE06 the level to the charge -2 lies well inside the conduction band, and isn't listed.", "In HSE06 the charge +1 is stable over less than 0.15 eV, which is within the method's error.", "In HSE06 the charge -1 is stable over less than 0.15 eV, which is within the method's error."], "host_values": {"lattice_constants_Å": {"HSE06": [3.284, 4.583], "r²SCAN+rVV10": [3.288, 4.587], "rev-vdW-DF2": [3.309, 4.541]}, "bonds_in_HSE06_Å": {"P–P": [2.2, 2.23]}, "band_gap_eV": {"HSE06": 1.6, "screened hybrid": 2.15, "r²SCAN+rVV10": 1.03, "rev-vdW-DF2": 0.78, "r²SCAN+rVV10 with spin–orbit coupling": 1.03, "G₀W₀ from r²SCAN, on HSE06's structure": 2.18}, "valence_band_from_the_vacuum_eV": {"HSE06": -5.46, "screened hybrid": -5.76, "r²SCAN+rVV10": -5.2, "rev-vdW-DF2": -5.16, "r²SCAN+rVV10 with spin–orbit coupling": -5.2}, "static_screening_length_in_r²SCAN+rVV10_Å": 32.4}, "formation_energy_when_neutral_eV": {"caution": "Some of these results are doubtful; see the notes after them.", "from bcc Mo": {"HSE06": 2.79, "r²SCAN+rVV10": 2.86, "rev-vdW-DF2": 2.86}, "notes_on_the_results": {"caution": ["In HSE06 the neutral adatom has moved one of the sheet's atoms 1.5 Å off its site, so this isn't a plain adatom's value. At the charge 0, r²SCAN+rVV10 has another shape or spin than HSE06, and rev-vdW-DF2 starts from that. At the charge 0 the same atoms were 1.1 eV lower as another defect, in HSE06, which isn't counted."]}}, "energy_released_as_the_free_neutral_atom_joins_the_sheet_eV": {"HSE06": 2.47, "r²SCAN+rVV10": 3.12, "rev-vdW-DF2": 3.9}, "charge_with_the_Fermi_level_at_mid_gap": {"HSE06": "0", "screened hybrid": "0", "r²SCAN+rVV10": "0", "rev-vdW-DF2": "0"}, "charges_stable_within_the_gap": {"HSE06": [1, 0, -1], "screened hybrid": [1, 0, -1]}, "charge_transition_levels": [{"transition": "(+1/0)", "caution": "Some of these results are doubtful; see the notes after them.", "from_the_vacuum_eV": {"HSE06": -5.38, "screened hybrid": -5.51, "r²SCAN+rVV10": -5.54, "rev-vdW-DF2": -5.58, "r²SCAN+rVV10 with spin–orbit coupling": -5.54}, "above_the_valence_band_eV": {"HSE06": 0.08, "screened hybrid": 0.25, "r²SCAN+rVV10": -0.34, "rev-vdW-DF2": -0.43, "r²SCAN+rVV10 with spin–orbit coupling": -0.34}, "below_the_conduction_band_eV": {"HSE06": 1.52, "screened hybrid": 1.9, "r²SCAN+rVV10": 1.37, "rev-vdW-DF2": 1.21, "r²SCAN+rVV10 with spin–orbit coupling": 1.37}, "notes_on_the_results": {"caution": ["In HSE06 the neutral adatom has moved one of the sheet's atoms 1.5 Å off its site, so this level may join two forms. At the charge 0, r²SCAN+rVV10 has another shape or spin than HSE06, and rev-vdW-DF2 starts from that. At the charge +1 the same atoms were 0.7 eV lower as another defect, in r²SCAN+rVV10's rough search, which isn't counted. At the charge 0 the same atoms were 1.1 eV lower as another defect, in HSE06, which isn't counted."]}}, {"transition": "(0/-1)", "caution": "Some of these results are doubtful; see the notes after them.", "from_the_vacuum_eV": {"HSE06": -3.95, "screened hybrid": -3.97, "r²SCAN+rVV10": -4.02, "rev-vdW-DF2": -4.27, "r²SCAN+rVV10 with spin–orbit coupling": -4.02}, "above_the_valence_band_eV": {"HSE06": 1.51, "screened hybrid": 1.79, "r²SCAN+rVV10": 1.17, "rev-vdW-DF2": 0.88, "r²SCAN+rVV10 with spin–orbit coupling": 1.17}, "below_the_conduction_band_eV": {"HSE06": 0.09, "screened hybrid": 0.36, "r²SCAN+rVV10": -0.14, "rev-vdW-DF2": -0.1, "r²SCAN+rVV10 with spin–orbit coupling": -0.14}, "notes_on_the_results": {"caution": ["In HSE06 the neutral adatom has moved one of the sheet's atoms 1.5 Å off its site, so this isn't a plain adatom's value. At the charge 0, r²SCAN+rVV10 has another shape or spin than HSE06, and rev-vdW-DF2 starts from that. At the charge -1, r²SCAN+rVV10 has another shape or spin than HSE06, and rev-vdW-DF2 starts from that. At the charge 0 the same atoms were 1.1 eV lower as another defect, in HSE06, which isn't counted. At the charge -1 the same atoms were 1.3 eV lower as another defect, in HSE06, which isn't counted."]}}], "agreement_of_the_methods": "HSE06, r²SCAN+rVV10 and rev-vdW-DF2 agree on the sign of the formation energy from the elements, and span 0.07 eV, or 2% of the largest. HSE06, screened hybrid, r²SCAN+rVV10 and rev-vdW-DF2 agree on its charge at mid-gap. From the vacuum, the 4 functionals' (+1/0) levels span 0.20 eV, or 13% of HSE06's gap. From the vacuum, the 4 functionals' (0/-1) levels span 0.32 eV, or 20% of HSE06's gap.", "states": [{"charge": 1, "method": "HSE06", "net_spin_μB": 1, "structure": "One Mo lies 1.36 Å beyond the sheet's outer plane of atoms, in a hollow, with 4 P at 2.29, 2.34 (×2) and 2.94 Å. The sheet bends by 0.5 Å across the cell.", "largest_moments_μB": ["Mo 0.90"], "Bader_charges_e": ["Mo +0.69"], "one_electron_levels_in_the_gap_eV": {"HSE06": ["1.23: up, empty, 57% on P, 44% on Mo", "1.40: up, empty, 67% on P, 33% on Mo", "1.45: up, empty, 79% on P, 21% on Mo", "1.00: down, empty, 60% on P, 40% on Mo", "1.41: down, empty, 62% on P, 38% on Mo", "1.53: down, empty, 86% on P, 14% on Mo"], "r²SCAN+rVV10 with spin–orbit coupling": ["0.47: empty", "0.69: empty", "0.82: empty", "0.89: empty", "0.95: empty"]}, "charge_correction_eV": 0.66, "nearest_atoms": ["Mo 0.00 0.00 1.98", "P 0.00 1.77 0.53", "P 1.51 -1.02 0.51", "P -1.51 -1.02 0.51", "P 0.00 -2.63 0.65"], "next_states_found": [{"higher_by_eV": {"HSE06": 0.27}, "net_spin_μB": 1, "structure": "One P lies 1.03 Å outwards and 0.70 Å sideways from a site of P, with 1 Mo at 2.17 Å and 1 P at 2.17 Å. From it, that site's other neighbours are 2 P at 3.16 and 3.26 Å. One Mo lies 0.16 Å outwards and 1.32 Å sideways from a site of P, with 6 P at 2.17, 2.35, 2.43, 2.47, 2.53 and 2.76 Å. The sheet bends by 0.3 Å across the cell."}, {"higher_by_eV": {"HSE06": 0.33}, "net_spin_μB": 1, "structure": "One P lies 0.92 Å outwards and 0.73 Å sideways from a site of P, with 1 P at 2.12 Å and 1 Mo at 2.16 Å. From it, that site's other neighbours are 2 P at 3.08 Å. One Mo lies 0.58 Å outwards and 1.39 Å sideways from a site of P, with 5 P at 2.16, 2.36, 2.43, 2.48 and 2.57 Å. The sheet bends by 0.4 Å across the cell."}]}, {"charge": 0, "method": "HSE06", "net_spin_μB": 2, "structure": "One P lies 1.26 Å outwards and 0.75 Å sideways from a site of P, with 1 P at 2.18 Å and 1 Mo at 2.20 Å. From it, that site's other neighbours are 2 P at 3.27 and 3.38 Å. One Mo lies 0.48 Å outwards and 1.30 Å sideways from a site of P, with 5 P at 2.20, 2.39, 2.41, 2.52 and 2.57 Å. The sheet bends by 0.4 Å across the cell.", "largest_moments_μB": ["Mo 1.62", "P -0.09", "P 0.06", "P 0.05", "P 0.05"], "Bader_charges_e": ["P -0.25", "Mo +0.84"], "one_electron_levels_in_the_gap_eV": {"HSE06": ["1.44: down, empty, 69% on P, 31% on Mo"], "r²SCAN+rVV10 with spin–orbit coupling": ["0.88: empty"]}, "nearest_atoms": ["P 0.86 0.29 2.46", "Mo -0.97 -0.51 1.52", "P 0.01 -0.63 -0.68", "P 2.04 1.89 1.58", "P -1.74 1.72 1.09", "P -3.25 0.20 0.73", "P -1.55 -2.90 0.76", "P 3.54 0.31 1.33", "P 1.74 2.42 -0.61", "P -1.54 -2.08 -1.32", "P 1.74 -1.98 -0.90"], "next_states_found": [{"higher_by_eV": {"HSE06": 0.1}, "net_spin_μB": 0, "structure": "One Mo lies 1.37 Å beyond the sheet's outer plane of atoms, in a hollow, with 3 P at 2.25 and 2.30 (×2) Å. The sheet bends by 0.3 Å across the cell."}, {"higher_by_eV": {"HSE06": 0.25}, "net_spin_μB": 0, "structure": "One P lies 1.12 Å outwards and 0.67 Å sideways from a site of P, with 1 Mo at 2.18 Å and 1 P at 2.18 Å. From it, that site's other neighbours are 2 P at 3.17 and 3.25 Å. One Mo lies 0.25 Å outwards and 1.34 Å sideways from a site of P, with 6 P at 2.18, 2.33, 2.41, 2.43, 2.51 and 2.77 Å. The sheet bends by 0.3 Å across the cell."}]}, {"charge": -1, "method": "HSE06", "net_spin_μB": 1, "structure": "One P lies 1.29 Å outwards and 0.69 Å sideways from a site of P, with 1 P at 2.18 Å and 1 Mo at 2.21 Å. From it, that site's other neighbours are 2 P at 3.16 and 3.34 Å. One Mo lies 0.60 Å outwards and 1.36 Å sideways from a site of P, with 5 P at 2.21, 2.38 (×2), 2.44 and 2.54 Å. The sheet bends by 0.4 Å across the cell.", "largest_moments_μB": ["Mo 0.90"], "Bader_charges_e": ["P -0.31", "Mo +0.73"], "one_electron_levels_in_the_gap_eV": {"HSE06": ["0.24: up, filled, 57% on P, 43% on Mo", "0.61: up, filled, 70% on P, 30% on Mo", "0.15: down, filled, 88% on P, 12% on Mo", "0.84: down, filled, 68% on P, 32% on Mo"], "r²SCAN+rVV10 with spin–orbit coupling": ["0.14: filled", "0.19: filled", "0.46: filled", "0.57: filled", "0.72: filled"]}, "charge_correction_eV": 0.61, "nearest_atoms": ["P 0.83 0.36 2.53", "Mo -0.98 -0.56 1.66", "P -0.04 -0.63 -0.54", "P 2.07 1.91 1.62", "P -3.06 0.13 0.70", "P -1.67 1.73 1.19", "P -1.53 -2.85 0.69", "P 3.56 0.31 1.41", "P 1.80 2.40 -0.58", "P 1.74 -1.93 -0.85", "P -1.44 2.47 -0.90"], "next_states_found": [{"higher_by_eV": {"HSE06": 0.04}, "net_spin_μB": 1, "structure": "One P lies 1.27 Å outwards and 0.67 Å sideways from a site of P, with 1 Mo at 2.21 Å and 1 P at 2.21 Å. From it, that site's other neighbours are 2 P at 3.24 and 3.37 Å. One Mo lies 0.30 Å outwards and 1.36 Å sideways from a site of P, with 6 P at 2.21, 2.37, 2.42 (×2), 2.48 and 2.89 Å. The sheet bends by 0.3 Å across the cell."}, {"higher_by_eV": {"HSE06": 0.09}, "net_spin_μB": 1, "structure": "One P lies 0.95 Å outwards and 0.59 Å sideways from a site of P, with 1 P at 2.19 Å and 1 Mo at 2.22 Å. From it, that site's other neighbours are 2 P at 3.03 and 3.14 Å. One Mo lies 0.04 Å beyond the sheet's outer plane of atoms, in a hollow, with 6 P at 2.22, 2.39, 2.42, 2.46, 2.51 and 2.55 Å. Of the host's atoms, these have drawn apart: P–P from 2.23 to 3.11 Å. The sheet bends by 0.2 Å across the cell."}]}], "lowest_neutral_shapes_of_the_search": [{"method": "r²SCAN+rVV10, roughly, in the small cell", "above_the_lowest_eV": 0.0, "net_spin_μB": 2, "structure": "One P lies 1.23 Å outwards and 0.70 Å sideways from a site of P, with 1 P at 2.20 Å and 1 Mo at 2.22 Å. From it, that site's other neighbours are 2 P at 3.26 and 3.54 Å. One Mo lies 0.15 Å outwards and 1.28 Å sideways from a site of P, with 6 P at 2.22, 2.39, 2.43, 2.48, 2.51 and 2.90 Å. The sheet bends by 0.2 Å across the cell."}, {"method": "r²SCAN+rVV10, roughly, in the small cell", "above_the_lowest_eV": 0.31, "net_spin_μB": 0, "structure": "One Mo lies 1.37 Å beyond the sheet's outer plane of atoms, in a hollow, with 3 P at 2.25 and 2.30 (×2) Å. The sheet bends by 0.2 Å across the cell."}, {"method": "r²SCAN+rVV10, roughly, in the small cell", "above_the_lowest_eV": 0.6, "net_spin_μB": 0, "structure": "One Mo lies 1.17 Å beyond the sheet's outer plane of atoms, in a hollow, with 4 P at 2.22, 2.31 and 2.39 (×2) Å. Of the host's atoms, these have drawn apart: P–P from 2.21 to 3.01 Å. The sheet bends by 0.2 Å across the cell."}, {"method": "r²SCAN+rVV10, roughly, in the small cell", "above_the_lowest_eV": 1.49, "net_spin_μB": 6, "structure": "One Mo lies 1.58 Å beyond the sheet's outer plane of atoms, in a hollow, with 4 P at 2.53, 2.58 (×2) and 3.13 Å."}], "the_same_neutral_atoms_as_another_defect": {"lower_by_eV": {"HSE06": 1.13, "r²SCAN+rVV10": 1.2}, "method": "HSE06", "net_spin_μB": 0, "structure": "One Mo lies 0.16 Å from the sheet's middle plane, in a hollow, with 8 P at 2.33, 2.40 (×2), 2.52 (×2), 2.61, 2.65 and 2.69 Å. Of the host's atoms, these have drawn apart: P–P from 2.23 to 3.62 Å (×2). The sheet bends by 0.6 Å across the cell."}, "run_times": ["r²SCAN+rVV10 single point in our DFT code (48 atoms): 12 s on 4 vCPUs (AMD EPYC).", "r²SCAN+rVV10 rough relaxations of the search, up to eight in turn, in our DFT code, 23 runs (49 atoms): 41 to 7,180 s each on 4 vCPUs (AMD EPYC, Intel Xeon).", "relaxations with a learned potential, and not DFT (49 atoms): 9 s on one shared H100.", "relaxations with the learned potential PET-MAD, and not DFT (49 atoms): 79 s on 16 vCPUs (Intel Xeon).", "r²SCAN+rVV10 single point in our DFT code, 6 runs (144 to 145 atoms): 32 to 120 s each on 16 vCPUs (AMD EPYC, Intel Xeon).", "r²SCAN+rVV10 relaxation in our DFT code, 19 runs (145 atoms): 80 to 796 s each on 16 vCPUs (AMD EPYC, Intel Xeon).", "HSE06 single point in our DFT code (144 atoms): 13 s on one H200.", "HSE06 relaxation in our DFT code, 4 runs (145 atoms): 17 to 28 s each on one H200.", "HSE06 relaxation in our DFT code, 13 runs (145 atoms): 151 to 1,429 s each on 16 vCPUs (AMD EPYC, Intel Xeon).", "HSE06 relaxation in our DFT code, 5 runs (145 atoms): 14 to 27 s each on one H100.", "r²SCAN+rVV10 search for a lower electronic state in our DFT code, 9 runs (145 atoms): 121 to 1,830 s each on 16 vCPUs (AMD EPYC, Intel Xeon).", "HSE06 search for a lower electronic state in our DFT code, 4 runs (145 atoms): 27 to 51 s each on one H200.", "HSE06 search for a lower electronic state in our DFT code, 4 runs (145 atoms): 41 to 85 s each on one H100.", "screened hybrid single point in our DFT code (144 atoms): 35 s on one H200.", "screened hybrid single point with a search for a lower electronic state in our DFT code, 3 runs (145 atoms): 83 to 121 s each on one H100.", "rev-vdW-DF2 single point in our DFT code (144 atoms): 20 s on 16 vCPUs (AMD EPYC).", "rev-vdW-DF2 relaxation with a search for a lower electronic state in our DFT code, 5 runs (145 atoms): 150 to 346 s each on 16 vCPUs (AMD EPYC, Intel Xeon).", "r²SCAN+rVV10 spin–orbit single point in our DFT code (144 atoms): 10 s on one H100.", "r²SCAN+rVV10 spin–orbit single point with a search for a lower electronic state in our DFT code, 2 runs (145 atoms): 29 to 31 s each on one H200.", "HSE06 search for a lower electronic state in our DFT code (145 atoms): 837 s on 16 vCPUs (AMD EPYC).", "screened hybrid single point with a search for a lower electronic state in our DFT code (145 atoms): 122 s on one H200.", "r²SCAN+rVV10 spin–orbit single point with a search for a lower electronic state in our DFT code, 2 runs (145 atoms): 29 to 35 s each on one H100.", "screened hybrid single point with a search for a lower electronic state in our DFT code (145 atoms): 960 s on 32 vCPUs (Intel Xeon)."]}